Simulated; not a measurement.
{"formula": "MgCr2O4", "space_group": "Fd-3m", "property": "relaxed structure and ground state", "method": {"name": "LDA", "program": "dft", "in_general": "The crystal is relaxed with density functional theory in a plane-wave PAW code, using LDA, the local density approximation, with spin. DFT starts from a learned potential's guess (PET-MAD or PET-OMat) where that lies near the starting structure, and from the starting structure too where the guess goes far. A few collinear magnetic orders are tried wherever a moment survives, and the relaxation keeps the starting symmetry unless such an order lowers it. All this is at 0 K, for perfectly ordered crystals, without zero-point energy, spin–orbit coupling, a Hubbard U or long-range dispersion forces.", "caveats": ["Its PAW files were made for PBE, and in tests two programs' LDA formation energies typically differed by 0.01 eV per atom, and by 0.02 in oxides."]}, "values": {"volume_Å3_per_atom": 9.81, "density_g_per_cm3": 4.65, "formation_energy_eV_per_atom": -2.428, "band_gap_eV": 1.45, "least_direct_gap_eV": 1.45, "magnetic_order": "antiferromagnetic", "net_spin_moment_μB_per_formula_unit": 0.0, "largest_atomic_spin_moment_μB": 2.22}, "structure": {"origin_choice": 2, "cell": {"a": 8.191}, "sites": [["Mg", "8a", 0.125, 0.125, 0.125], ["Cr", "16d", 0.5, 0.5, 0.5], ["O", "32e", 0.261, 0.261, 0.261]], "relaxed_in": "LDA", "starting_structure": "a measured one from the Crystallography Open Database", "before_relaxation": {"space_group": "Fd-3m", "origin_choice": 2, "cell": {"a": 8.327}, "sites": [["Mg", "8a", 0.125, 0.125, 0.125], ["Cr", "16d", 0.5, 0.5, 0.5], ["O", "32e", 0.2589, 0.2589, 0.2589]]}}, "measured": ["Measured at an unlisted temperature: a = 8.329 Å (Tarantino et al., IUCrJ, 2016; COD 1543900). The relaxed volume is 4.9% smaller. In the measured cell, the relaxed fractional coordinates put every atom within 0.01 Å of its measured place.", "The calculation began from the structure of COD 1533115 (Ehrenberg et al., Powder Diffraction 17, 230, 2002)."], "notes_on_the_results": {"notes": ["Relaxed MgCr₂O₄: space group Fd-3m, 14 atoms in the primitive cell, 9.81 Å³ per atom, 4.65 g/cm³", "Neighbours: Mg has 4 O at 1.93 Å [MgO₄ tetrahedron]. Cr has 6 O at 1.96 Å [CrO₆ octahedron, angles 85 to 95°]. O has 1 Mg at 1.93 Å and 3 Cr at 1.96 Å. The shortest Cr–Cr distance is 2.90 Å, Mg–Cr 3.40 Å and Mg–Mg 3.55 Å.", "Formation energy: −2.428 eV per atom, from hcp Mg (space group P6_3/mmc), bcc Cr (space group Im-3m) and O₂ molecules.", "Magnetism: antiferromagnetic, with no net moment. Spins are opposed in 2/3 of the Cr–Cr pairs at 2.90 Å. The spins form (210) layers 0.9 Å apart, two up and two down. The moments within atomic spheres, whose radii are about 0.4 of each atom's shortest bond and so grow with it, are Cr ±2.22 μB.", "This is the lowest state found from six collinear starts. On the structure relaxed from parallel spins, rougher runs with fewer k-points give the states these energies in meV per Cr, by the share of Cr–Cr pairs that are opposed: this order (2/3 at 2.91 Å and 1/3 at 5.05 Å), −93; 2/3 at 2.91 Å and 2/3 at 5.05 Å, −86; half at 2.91 Å and half at 5.05 Å, −67; 1/3 at 2.91 Å and 2/3 at 5.05 Å, −51; parallel, 0. With each relaxed and with the full k-points, this state lies 112 meV per Cr below parallel spins. The list leaves out the state without moments, which lies at +870.", "This order strains the crystal by up to 0.9% and shifts atoms by up to 0.03 Å, which is averaged out in the structure above.", "Band gap (LDA): 1.45 eV, direct. That is in the zone of the magnetic cell, which is twice as large as the crystal's primitive cell and folds its bands."]}, "run_times": {"this_calculation": ["The learned potential PET-OMat, first guess at the structure, which DFT may not use (14 atoms): 10 s on 4 vCPUs (Intel Xeon).", "LDA single point, 12 runs: from 3 s (14 atoms, 5×5×5 k-mesh, light settings) to 19 s (28 atoms, 150 k-points, spin-polarised) on 4 vCPUs (AMD EPYC), summing to 77 s.", "LDA relaxation (14 atoms, 5×5×5 k-mesh, spin-polarised, 5 steps): 6 s on 4 vCPUs (AMD EPYC).", "LDA relaxation, 4 runs (28 atoms, spin-polarised): from 8 s (36 k-points, 5 steps) to 27 s (150 k-points, 2 steps) on 16 vCPUs, summing to 68 s.", "LDA single point with band energies, 3 runs (28 atoms, 150 k-points, spin-polarised): from 14 s (bands at 33 k-points) to 34 s (bands at 23 k-points) on 16 vCPUs (AMD EPYC), summing to 71 s.", "Together these used 43 vCPU-minutes."]}}